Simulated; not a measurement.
{"material": "amorphous SiO₂/largely crystalline HfO₂ with an oxide layer of 75% Mg and 25% V", "family": "dipole layers between amorphous silica and largely crystalline hafnia", "design": {"dopant": "V", "codopant": "Mg", "share": 75}, "added_cations_1e14_per_cm2": {"Mg": 5.44, "V": 1.81}, "method": "Learned potentials made this structure. NEP89 quenched the two films, and PET-MAD relaxed them, and then, with every mass set to 25 u, melted the middle of the stack at 5000 K, held it at 3200 K for 4.5 ps, cooled it to 1400 K in 9 ps and then to 100 K, and relaxed it. r²SCAN at 500 eV (PAW, Γ point, dipole correction) then relaxed it for up to 12 steps, towards 0.12 eV/Å. Atoms tagged 0 stayed where the potentials put them, and those tagged 2 moved as one body. The undoped stacks' and crystalline oxides' values were calculated beforehand in the DFT code, with the same PAW files. A threshold shift is the vacuum step of a blank, which is the same stack with a layer of HfO₂, less this stack's.", "check_against_measurements": "This method missed its check: for six elements, differences between mean shifts were 0.32 V off, where 0.25 was allowed and predicting no change gives 0.44. That supports a large change's direction, and not its size. The other quantities are unchecked. No measured shift was compared for V.", "limits": "There is no silicon channel, gate metal or fixed charge, and the layer was put at the interface by hand. The potentials have no explicit long-range electrostatics. PET-MAD's energies favour large dipoles more than r²SCAN's do, so it probably exaggerates differences between layers. The slab's free faces can set its gap. The melt's height is fixed by an assumed volume for each oxide, which the added thickness mostly repeats.", "note": "This is one small glass. Its step scatters from glass to glass by 0.6 to 1.2 V, depending on the layer, so only the mean of many is a prediction. A state's shares are as the DFT code divides it among the atoms, and another division would give other shares.", "zero_of_the_shifts": "The blank only adds HfO₂ to HfO₂, which should shift nothing, yet its vacuum step lies 0.26 ± 0.05 V from that of the stack with no layer, for an unknown cause. So the zero of these shifts is unsure by about that much, and those from the blank were mostly more negative than the measured ones.", "threshold_shift_of_all_cells_V": {"mean": -0.298, "standard_error": 0.081, "cells": 127, "mean_from_the_stack_with_no_layer": -0.029}, "r2SCAN": {"vacuum_step_hafnia_less_silica_eV": -0.039, "slab_gap_eV": 2.541, "highest_filled_state_shares": {"Si": 0.0, "O": 0.96, "Hf": 0.04, "Mg": 0.0, "V": 0.0}, "lowest_empty_state_shares": {"Si": 0.0, "O": 0.26, "Hf": 0.04, "Mg": 0.0, "V": 0.69}, "threshold_shift_V": -1.744, "largest_force_left_eV_per_angstrom": 0.079, "dopants": {"Mg": {"effective_coordination_number": 4.21, "oxygen_bond_angstrom": 2.01, "share_of_its_oxygens_on_Si": 0.32, "share_of_its_oxygens_on_Hf": 0.59}, "V": {"effective_coordination_number": 3.58, "oxygen_bond_angstrom": 1.713, "share_of_its_oxygens_on_Si": 0.29, "share_of_its_oxygens_on_Hf": 0.29}}, "Si_O_Si_bridges": 41, "oxygens_on_one_Si": 14, "O_O_bonds": 0}, "structure_from_the_learned_potentials": {"cell_angstrom": [10.5, 10.5, 29.0], "elements": "Si Si Si O O Si O Si O O O O O Si O Si O Si O O O Si O O Si O O O O O Si Si Si O Si Si O Si O O O O Si O Si O O O O O Si Si O O O Si Si O O O Si O O Si O O O O O O O O O O Hf O Hf Hf Hf O O Hf O O O O O O Hf Hf O Hf Hf O O Hf Hf O O Hf Hf Hf O O O Hf O Hf O Hf Hf O O O O O Hf O O Hf O O O O O O O O O O Hf O O O O O Hf O O Hf O O O Hf O O Mg V Mg O Mg O O O O O Mg O Mg O V O Mg", "tags": "0111111110000101010111011111001000110011111001111100000000010000100101112111222211211221122121221212212121112212111211221111212112112221212222211111111111111111111", "positions_angstrom": [[6.223, 4.49, 6.736], [5.873, 4.327, 9.805], [8.246, 2.561, 10.473], [4.405, 4.096, 10.321], [8.672, 7.676, 13.437], [10.252, 6.087, 10.698], [0.699, 5.092, 9.736], [10.474, 0.304, 14.567], [8.956, 0.336, 15.046], [4.187, 0.811, 6.085], [7.568, 8.087, 6.187], [6.368, 3.982, 8.263], [7.666, 4.291, 5.988], [4.933, 8.756, 14.199], [9.73, 7.758, 7.668], [4.572, 0.57, 12.257], [4.166, 2.169, 8.279], [7.331, 0.78, 12.309], [9.373, 4.705, 7.922], [1.462, 2.123, 11.067], [5.91, 1.363, 12.824], [1.678, 0.915, 12.092], [4.89, 8.663, 6.54], [3.156, 1.155, 12.812], [8.458, 8.646, 12.158], [8.911, 6.66, 9.896], [7.293, 8.054, 11.196], [7.008, 0.153, 10.858], [3.679, 10.112, 8.379], [10.27, 10.38, 7.395], [7.507, 0.191, 9.334], [9.988, 9.17, 8.409], [6.169, 7.696, 6.996], [6.127, 0.39, 8.56], [7.296, 7.114, 9.864], [2.17, 4.326, 14.416], [9.416, 6.224, 5.638], [9.2, 7.764, 6.133], [9.625, 3.351, 10.259], [9.739, 5.285, 12.004], [4.815, 9.57, 12.773], [9.779, 9.158, 11.344], [0.784, 8.844, 10.717], [8.571, 9.499, 9.086], [10.389, 3.931, 8.935], [6.404, 5.822, 10.165], [8.331, 1.57, 9.207], [6.891, 3.351, 10.653], [0.866, 7.256, 11.007], [7.913, 9.948, 13.007], [9.216, 4.729, 6.292], [3.746, 9.859, 6.758], [6.428, 7.874, 8.619], [5.076, 3.48, 6.13], [2.205, 9.547, 6.218], [0.645, 10.102, 6.062], [0.906, 2.618, 6.393], [0.977, 9.071, 9.029], [0.717, 1.18, 5.59], [6.591, 5.174, 14.34], [3.995, 2.358, 6.659], [5.842, 6.102, 6.697], [2.51, 2.918, 6.267], [4.596, 0.791, 9.042], [4.419, 0.825, 10.643], [0.59, 2.769, 8.013], [10.373, 3.712, 5.716], [1.75, 9.894, 11.473], [10.183, 8.895, 5.367], [3.814, 4.558, 14.31], [9.727, 1.171, 17.968], [1.824, 3.2, 15.513], [9.832, 4.671, 21.811], [3.265, 8.088, 18.696], [6.446, 9.673, 19.439], [0.811, 8.648, 19.405], [1.083, 0.536, 22.104], [6.332, 8.444, 23.201], [2.828, 3.197, 23.203], [6.332, 9.918, 21.811], [2.838, 5.49, 18.06], [7.946, 7.124, 18.139], [6.332, 1.945, 21.618], [10.469, 4.108, 17.277], [8.448, 6.875, 16.05], [4.58, 1.901, 23.576], [1.082, 1.906, 23.576], [7.679, 2.609, 16.576], [1.19, 2.311, 17.178], [9.832, 3.199, 23.203], [2.833, 9.921, 21.817], [9.673, 9.771, 18.982], [6.329, 3.196, 23.203], [9.961, 6.394, 18.147], [1.082, 7.154, 23.577], [9.835, 8.448, 23.205], [1.571, 7.028, 18.528], [2.832, 1.948, 21.618], [2.88, 2.676, 18.125], [4.582, 0.534, 22.103], [4.58, 5.782, 22.096], [10.342, 5.742, 16.046], [6.335, 7.194, 21.614], [0.941, 0.498, 20.003], [8.078, 1.901, 23.574], [9.917, 4.682, 19.259], [1.819, 3.938, 12.88], [2.75, 4.099, 19.449], [8.083, 7.151, 23.57], [1.081, 5.787, 22.1], [6.577, 4.28, 19.505], [1.078, 4.348, 23.63], [8.484, 3.2, 19.272], [8.111, 5.681, 19.938], [6.87, 5.28, 17.773], [4.58, 4.342, 23.624], [8.316, 8.873, 15.26], [9.205, 4.666, 14.871], [9.838, 1.95, 21.619], [2.833, 8.446, 23.203], [8.168, 0.494, 19.963], [4.688, 5.046, 19.852], [4.58, 10.406, 19.929], [1.02, 0.781, 15.709], [8.08, 4.343, 23.625], [8.224, 8.511, 19.643], [9.834, 9.92, 21.816], [4.796, 7.211, 13.649], [6.092, 7.972, 18.392], [6.331, 4.668, 21.811], [2.632, 9.876, 19.436], [1.164, 5.612, 19.999], [4.583, 7.149, 23.57], [2.831, 7.198, 21.616], [9.842, 7.2, 21.617], [2.253, 10.465, 17.61], [8.081, 5.783, 22.098], [8.936, 8.961, 17.248], [2.829, 4.67, 21.814], [8.082, 0.532, 22.103], [4.584, 9.591, 23.628], [8.08, 9.592, 23.629], [1.084, 9.596, 23.633], [1.912, 9.33, 15.978], [4.856, 6.275, 16.178], [0.424, 1.066, 13.162], [7.534, 4.512, 15.982], [7.631, 1.8, 17.999], [8.422, 5.71, 13.457], [6.884, 0.235, 17.769], [9.96, 1.894, 19.771], [3.648, 9.132, 15.1], [8.473, 1.921, 11.991], [1.403, 5.677, 14.839], [0.372, 9.214, 14.56], [6.179, 2.523, 18.704], [2.941, 3.477, 11.326], [1.18, 7.597, 16.637], [0.093, 3.384, 12.168], [0.823, 3.222, 19.47], [5.005, 5.785, 14.633], [6.347, 8.926, 14.989], [4.592, 6.63, 18.155]]}, "structure_after_r2SCAN": {"cell_angstrom": [10.5, 10.5, 29.0], "elements": "Si Si Si O O Si O Si O O O O O Si O Si O Si O O O Si O O Si O O O O O Si Si Si O Si Si O Si O O O O Si O Si O O O O O Si Si O O O Si Si O O O Si O O Si O O O O O O O O O O Hf O Hf Hf Hf O O Hf O O O O O O Hf Hf O Hf Hf O O Hf Hf O O Hf Hf Hf O O O Hf O Hf O Hf Hf O O O O O Hf O O Hf O O O O O O O O O O Hf O O O O O Hf O O Hf O O O Hf O O Mg V Mg O Mg O O O O O Mg O Mg O V O Mg", "tags": "0111111110000101010111011111001000110011111001111100000000010000100101112111222211211221122121221212212121112212111211221111212112112221212222211111111111111111111", "positions_angstrom": [[6.223, 4.49, 6.736], [5.957, 4.378, 9.806], [8.309, 2.587, 10.484], [4.474, 4.194, 10.27], [8.922, 7.776, 13.386], [10.359, 6.124, 10.665], [0.741, 5.12, 9.657], [10.774, 0.422, 14.545], [9.257, 0.419, 15.012], [4.187, 0.811, 6.085], [7.568, 8.087, 6.187], [6.368, 3.982, 8.263], [7.666, 4.291, 5.988], [5.321, 8.794, 14.182], [9.73, 7.758, 7.668], [4.702, 0.58, 12.262], [4.166, 2.169, 8.279], [7.412, 0.836, 12.314], [9.373, 4.705, 7.922], [1.638, 2.186, 11.019], [5.997, 1.443, 12.818], [1.832, 0.966, 12.033], [4.89, 8.663, 6.54], [3.272, 1.089, 12.836], [8.57, 8.73, 12.139], [8.996, 6.714, 9.914], [7.386, 8.12, 11.2], [7.067, 0.211, 10.863], [3.679, 10.112, 8.379], [10.27, 10.38, 7.395], [7.525, 0.225, 9.329], [9.988, 9.17, 8.409], [6.169, 7.696, 6.996], [6.127, 0.39, 8.56], [7.371, 7.17, 9.876], [2.622, 4.385, 14.342], [9.416, 6.224, 5.638], [9.2, 7.764, 6.133], [9.7, 3.355, 10.281], [9.931, 5.3, 11.98], [5.085, 9.601, 12.755], [9.861, 9.25, 11.288], [0.855, 8.888, 10.703], [8.571, 9.499, 9.086], [10.389, 3.931, 8.935], [6.521, 5.853, 10.164], [8.365, 1.6, 9.201], [6.958, 3.385, 10.64], [0.958, 7.299, 10.992], [8.049, 10.03, 12.992], [9.216, 4.729, 6.292], [3.746, 9.859, 6.758], [6.428, 7.874, 8.619], [5.076, 3.48, 6.13], [2.205, 9.547, 6.218], [0.645, 10.102, 6.062], [0.906, 2.618, 6.393], [0.977, 9.071, 9.029], [0.717, 1.18, 5.59], [7.05, 5.148, 14.291], [3.995, 2.358, 6.659], [5.842, 6.102, 6.697], [2.51, 2.918, 6.267], [4.596, 0.791, 9.042], [4.481, 0.837, 10.646], [0.59, 2.769, 8.013], [10.373, 3.712, 5.716], [1.843, 9.947, 11.408], [10.183, 8.895, 5.367], [4.248, 4.623, 14.079], [10.324, 1.245, 17.901], [2.427, 3.275, 15.481], [10.482, 4.805, 21.712], [3.85, 8.25, 18.522], [7.058, 9.759, 19.382], [1.443, 8.774, 19.319], [1.733, 0.67, 22.005], [6.982, 8.578, 23.102], [3.478, 3.332, 23.104], [6.982, 10.052, 21.712], [3.436, 5.618, 17.975], [8.539, 7.21, 18.094], [6.981, 2.08, 21.519], [11.045, 4.204, 17.198], [8.961, 6.966, 15.968], [5.23, 2.035, 23.477], [1.732, 2.04, 23.477], [8.288, 2.658, 16.507], [1.801, 2.384, 17.147], [10.481, 3.334, 23.104], [3.483, 10.055, 21.718], [10.281, 9.865, 18.911], [6.978, 3.33, 23.104], [10.548, 6.489, 18.059], [1.732, 7.288, 23.478], [10.485, 8.582, 23.106], [2.166, 7.153, 18.42], [3.482, 2.082, 21.518], [3.523, 2.792, 18.052], [5.231, 0.668, 22.004], [5.229, 5.916, 21.997], [10.857, 5.824, 15.981], [6.985, 7.328, 21.515], [1.582, 0.628, 19.906], [8.727, 2.035, 23.475], [10.537, 4.787, 19.182], [2.058, 3.976, 12.873], [3.379, 4.221, 19.357], [8.732, 7.285, 23.471], [1.731, 5.921, 22.001], [7.205, 4.366, 19.439], [1.728, 4.482, 23.53], [9.106, 3.296, 19.194], [8.734, 5.79, 19.846], [7.475, 5.355, 17.702], [5.23, 4.476, 23.525], [8.708, 8.963, 15.258], [9.717, 4.73, 14.81], [10.488, 2.084, 21.52], [3.482, 8.58, 23.104], [8.791, 0.605, 19.871], [5.321, 5.172, 19.752], [5.2, 10.516, 19.82], [1.386, 0.921, 15.598], [8.73, 4.478, 23.526], [8.834, 8.612, 19.579], [10.484, 10.055, 21.717], [5.278, 7.249, 13.619], [6.689, 8.058, 18.33], [6.981, 4.802, 21.712], [3.247, 10.026, 19.298], [1.781, 5.723, 19.896], [5.233, 7.283, 23.47], [3.48, 7.332, 21.517], [10.492, 7.334, 21.518], [2.727, 10.657, 17.483], [8.73, 5.917, 21.999], [9.502, 9.037, 17.188], [3.478, 4.804, 21.715], [8.731, 0.666, 22.004], [5.234, 9.725, 23.529], [8.73, 9.727, 23.53], [1.734, 9.73, 23.534], [2.297, 9.476, 15.881], [5.34, 6.224, 16.097], [0.59, 1.191, 13.103], [8.044, 4.533, 15.938], [8.236, 1.873, 17.94], [8.8, 5.822, 13.511], [7.496, 0.304, 17.705], [10.583, 1.995, 19.681], [4.033, 9.16, 15.075], [8.544, 1.972, 11.997], [1.924, 5.762, 14.797], [0.69, 9.334, 14.503], [6.795, 2.611, 18.641], [3.017, 3.589, 11.23], [1.686, 7.728, 16.548], [0.267, 3.419, 12.282], [1.449, 3.312, 19.327], [5.467, 5.783, 14.541], [6.711, 8.99, 14.995], [5.181, 6.735, 18.068]]}, "run_times": ["melt and quench of 2 cells with the learned potential PET-MAD, 64 runs (163 atoms): 3,228 to 6,364 s each on 4 vCPUs (AMD EPYC, Intel Xeon).", "r²SCAN relaxation, 128 runs (163 atoms): 107 to 753 s each on 16 vCPUs (AMD EPYC, Intel Xeon).", "HSE06 single point, 4 runs (163 atoms): 547 to 902 s each on 16 vCPUs (AMD EPYC, Intel Xeon)."]}